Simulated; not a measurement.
{"formula": "ZrCoSi", "space_group": "Pnma", "property": "relaxed structure and formation energy", "method": {"name": "r²SCAN", "program": "dft", "known_error": "On magnetic metals in our tests, it missed measured formation enthalpies by 0.08 eV per atom and volumes by 2% on average."}, "notes": ["A learned potential took the relaxation's first steps, and DFT finished it. No distortion of lower symmetry was looked for, except any that an order of spins or orbitals brings, so the crystal may be unstable against one.", "The hull is built from a list of measured and predicted phases of these elements, in the same method. Most of those were relaxed by a learned potential and then loosely by DFT, which in a few left the potential's cell as it was.", "In our tests the cohesive energies of 22 transition metals missed by 0.4 eV per atom on average, and a compound carries its elements' errors in proportion.", "The states at the Fermi level are averaged over about 0.1 eV.", "The formation energy is relative to ω-Zr (lower in r²SCAN than its usual form), ferromagnetic fcc Co (lower in r²SCAN than its usual form) and diamond Si.", "r²SCAN puts the magnetic metals Cr, Fe and Co too low in energy beside many of their compounds, so one that has been made can seem unstable, most of all where that element is among its competing phases. In our tests, the formation energies of CoSb, Co₂P, Zr₂Co, HfCo₂, FeGe, FeSi and Cr₃Si lay about 0.1 to 0.2 eV per atom above measured ones, but those of Pt's alloys with Cr or Fe (CrPt₃, FePt, FePt₃ and Fe₃Pt) lay about as far below.", "r²SCAN can give a metal moments that are too large, or that the real one lacks, and can choose the wrong order."], "caution": "Some of these results are doubtful; see the notes after them.", "structure": {"cell": {"a": 6.448, "b": 3.896, "c": 7.056}, "sites": [["Zr", "4c", 0.0013, 0.25, 0.1955], ["Co", "4c", 0.1495, 0.25, 0.5658], ["Si", "4c", 0.2854, 0.25, 0.8948]], "relaxed_in": "r²SCAN", "before_relaxation": {"source": "a calculated one from the Materials Project", "space_group": "Pnma", "cell": {"a": 6.451, "b": 3.896, "c": 7.051}, "sites": [["Zr", "4c", 0.0012, 0.25, 0.196], ["Co", "4c", 0.1497, 0.25, 0.566], ["Si", "4c", 0.2853, 0.25, 0.8951]]}}, "values": {"formation_energy_eV_per_atom": -0.814, "energy_above_hull_meV_per_atom": 0, "cohesive_energy_eV_per_atom": 5.84, "band_gap_eV": 0.0, "states_at_fermi_level_per_eV_per_atom": 0.45, "unenhanced_sommerfeld_coefficient_mJ_per_K2_per_mol_of_atoms": 1.06, "density_g_per_cm3": 6.68, "volume_Å3_per_atom": 14.77, "magnetic_order": "ferromagnetic", "kind_of_order_is_decided_in_this_method": false, "net_moment_μB_per_formula_unit": 0.81, "dimensions_of_bonding": 3, "is_polar": false, "nearest_neighbours_Å": {"Co–Si": 2.33, "Zr–Co": 2.75}, "neighbours": {"Zr": "6 Co at 2.75 to 3.11 Å, 5 Si (2 at 2.76, 2 at 2.77 and 1 at 2.80 Å) and 4 Zr (2 at 3.31 and 2 at 3.38 Å) [1 more Si at 3.21 Å]", "Co": "4 Si (2 at 2.33, 1 at 2.36 and 1 at 2.48 Å), 6 Zr at 2.75 to 3.11 Å and 2 Co at 2.89 Å", "Si": "4 Co (2 at 2.33, 1 at 2.36 and 1 at 2.48 Å) and 5 Zr (2 at 2.76, 2 at 2.77 and 1 at 2.80 Å)"}, "shortest_distances_of_other_pairs_Å": {"Si–Si": 3.7}, "lowest_mixture_of_other_formulas": [{"formula": "Zr3Co2Si3", "space_group": "Cmcm", "share_of_atoms": 0.721, "formation_energy_eV_per_atom": -0.852, "structure_is_from": "the Materials Project"}, {"formula": "Zr6Co16Si7", "space_group": "Fm-3m", "share_of_atoms": 0.261, "formation_energy_eV_per_atom": -0.599, "structure_is_from": "the Materials Project"}, {"formula": "ZrCo", "space_group": "Pm-3m", "share_of_atoms": 0.018, "formation_energy_eV_per_atom": -0.318, "structure_is_from": "the Materials Project"}], "energy_above_that_mixture_meV_per_atom": -37}, "notes_on_the_results": {"notes": ["Learned potentials relaxed some other structures of this formula and put them higher, and DFT didn't calculate them. The nearest are in space groups P-62m and Amm2, and are estimated to lie about 120 and 260 meV per atom higher.", "The relaxed crystal is itself among the listed phases, one from the Materials Project, and the Materials Project or the COD lists a sample in its space group.", "The magnetic order is undecided, since the lowest states are too close to rank with confidence."]}, "run_times": {"relaxation_and_ground_state": ["r²SCAN single point, 2 runs (12 atoms): 10 s (240 k-points, light settings) and 28 s (54 k-points, spin-polarised) on 4 vCPUs (AMD EPYC).", "r²SCAN single point, 20 runs (spin-polarised): from 11 s (12 atoms, 240 k-points, light settings) to 2.6 min (24 atoms, 280 k-points) on 16 vCPUs (AMD EPYC), summing to 17 min.", "r²SCAN relaxation, 4 runs: from 50 s (12 atoms, 224 k-points, 7 steps) to 3.1 min (12 atoms, 224 k-points, spin-polarised, 8 steps) on 16 vCPUs (AMD EPYC), summing to 6.7 min.", "r²SCAN single point with band energies (12 atoms, 560 k-points, bands at 238 k-points, spin-polarised): 1.8 min on 16 vCPUs (AMD EPYC).", "Together these used 6.7 vCPU-hours."]}}